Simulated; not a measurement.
{"material": "amorphous Ge₂₈Sb₉Te₆₃", "nominal_atomic_percent": {"Ge": 28.0, "Sb": 9.0, "Te": 63.0}, "how_its_cells_were_made": "A learned potential (a NEP) cooled 6 melts of about 100 atoms (starting temperature 1200 K) at 0.7 to 2.1 K/ps, under 0.3 GPa, and another, PET-MAD, annealed them. VASP, in r²SCAN+rVV10 without spin, then relaxed each glass's atoms and volume at 0 K. The melts were cooled under a load, which was chosen to bring six trial glasses near their measured densities. So fast a quench leaves more disorder than a real glass has, and the composition may really crystallise or unmix.", "cell": "Number 6 of 6. One cell's values scatter about the glass's.", "atoms_in_the_cell": {"Ge": 28, "Sb": 10, "Te": 64}, "structure": {"method": "A learned potential's quench, last relaxed in r²SCAN+rVV10 by our DFT code.", "cubic_cell_side_angstrom": 15.065, "positions_angstrom": {"Ge": [[0.57, 8.96, 7.38], [9.23, 0.12, 9.37], [13.89, 4.61, 7.31], [14.67, 12.86, 11.93], [3.28, 12.1, 2.56], [13.03, 9.24, 13.3], [12.9, 10.85, 5.26], [6.77, 0.31, 12.73], [12.24, 8.58, 2.88], [8.07, 0.96, 0.25], [8.39, 7.4, 10.88], [0.83, 4.02, 1.0], [7.1, 12.13, 2.03], [1.63, 12.07, 4.57], [14.05, 14.28, 4.07], [6.82, 6.71, 4.24], [12.16, 2.85, 4.3], [5.31, 4.57, 6.42], [4.54, 7.64, 10.12], [1.13, 0.49, 14.26], [1.01, 2.21, 12.5], [9.93, 2.7, 11.98], [0.99, 9.39, 1.12], [13.19, 10.77, 8.83], [1.09, 3.84, 4.5], [2.93, 5.24, 13.07], [14.64, 1.96, 10.52], [9.71, 9.82, 13.27]], "Sb": [[6.11, 10.61, 5.66], [6.1, 14.93, 4.91], [4.53, 8.72, 14.07], [8.87, 8.46, 1.45], [4.8, 0.54, 8.6], [10.17, 14.57, 3.1], [2.58, 4.11, 9.15], [8.0, 11.75, 10.28], [9.75, 4.61, 8.43], [7.6, 4.45, 14.2]], "Te": [[5.1, 14.13, 2.28], [4.52, 9.78, 2.72], [3.94, 2.43, 6.1], [4.37, 6.66, 5.15], [5.33, 5.05, 9.01], [5.43, 6.43, 12.69], [12.77, 0.88, 2.42], [7.32, 10.46, 14.07], [14.31, 2.37, 5.98], [9.1, 13.37, 0.63], [11.45, 1.48, 8.97], [1.5, 1.56, 1.53], [9.28, 14.72, 11.98], [13.97, 14.16, 14.15], [0.39, 10.48, 12.64], [5.72, 13.83, 10.66], [10.37, 5.49, 11.09], [12.61, 12.86, 10.32], [5.54, 2.68, 0.09], [8.4, 1.66, 2.88], [7.97, 12.66, 4.71], [11.71, 5.9, 6.8], [11.62, 11.29, 14.25], [3.24, 14.11, 13.82], [2.8, 11.01, 9.69], [1.4, 14.79, 4.89], [1.08, 5.75, 6.52], [2.1, 11.76, 0.09], [12.49, 0.95, 11.58], [7.39, 1.54, 8.03], [1.79, 7.72, 14.2], [7.12, 2.93, 11.76], [1.82, 8.92, 3.64], [14.55, 11.98, 2.98], [14.03, 4.42, 9.9], [10.15, 7.4, 14.19], [9.57, 12.88, 8.22], [7.69, 4.48, 5.36], [3.01, 5.52, 1.34], [1.71, 14.22, 10.97], [0.58, 0.42, 8.7], [14.41, 8.65, 9.74], [8.23, 6.98, 8.21], [8.2, 8.86, 4.75], [3.43, 2.73, 11.65], [2.06, 6.51, 10.65], [0.08, 11.63, 7.18], [3.3, 9.07, 7.76], [10.52, 6.64, 2.94], [6.75, 6.55, 1.6], [11.26, 9.97, 7.3], [4.67, 3.62, 2.52], [4.68, 10.41, 11.68], [14.21, 4.85, 2.81], [10.15, 9.54, 10.71], [12.48, 13.86, 6.17], [6.72, 10.05, 8.43], [10.67, 0.92, 5.8], [13.74, 8.09, 0.68], [10.99, 10.82, 3.21], [14.9, 4.27, 13.66], [10.04, 2.9, 14.73], [4.39, 13.48, 6.67], [14.01, 8.28, 4.81]]}}, "density": {"method": "The volume that VASP's r²SCAN+rVV10 gave after the learned potential's quench.", "known_error": "It was about 4% under the measured density in 32 chalcogenide glasses and films.", "g_per_cm3": 5.55}, "thermal_conductivity": {"method": "Calculated by the harmonic theory of Allen and Feldman, in r²SCAN+rVV10 without spin, by our plane-wave PAW DFT code. That relaxed the cell's atoms again at its volume, to 0.003 eV/Å, and found its force constants by perturbation theory, at 300 eV and Γ. They were interpolated to 4×4×4 wavevectors. The long-ranged forces of the Born charges are left out in this cell, where the filled and empty levels at that k-point, which may be a defect's, lie within 0.5 eV, and the levels there are smeared by 0.05 eV. A mode's diffusivity sums its couplings to the others by the heat flux, and we gave that sum's delta function a Gaussian's standard deviation of 0.28 meV, which is four spacings of the lower half of the modes. The modes have Bose–Einstein statistics, and the structure is frozen at every temperature. Anharmonicity, the long free paths of sound waves, any electrons' heat and a film's interfaces are left out.", "known_error": "It usually reads low, and it failed its check on changes. For about 35 chalcogenide glasses and films at room temperature, it gave a median of about 0.75 of the measured value, and 0.6 to 1.15 for eight in ten. Most bulk selenides read about 0.7, as did Ge₂Sb₂Te₅, the best-measured film, while one laboratory's films and two Te-rich glasses mostly read high. It followed the changes among bulk Ge–Ga–Se glasses, but among like tellurides it did worse than assuming none. Other temperatures are unchecked, and many such glasses soften or crystallise below 600 K.", "at_300_k_w_per_m_k": 0.138, "along_x_y_and_z_at_300_k_w_per_m_k": [0.139, 0.125, 0.15], "by_temperature_w_per_m_k": {"100 K": 0.13, "150 K": 0.135, "200 K": 0.137, "250 K": 0.137, "300 K": 0.138, "400 K": 0.138, "500 K": 0.139, "600 K": 0.139}}, "notes_on_the_results": {"remarks": ["2 of the 6 melts showed Bragg peaks at first, and ended amorphous only when cooled again, faster."]}, "run_times": ["r²SCAN+rVV10 relaxation, perturbation theory and Allen–Feldman sums in our DFT code (102 atoms): 3,076 s on 16 vCPUs (AMD EPYC)."]}